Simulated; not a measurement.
{"formula": "Pd6Sb2As", "space_group": "P-62m", "property": "orbital make-up of the electronic states", "method": {"name": "r²SCAN, with Löwdin's projections of the states", "program": "our DFT code", "known_error": "In our tests on 61 crystals, our DFT code and VASP agreed within 0.05 eV on a centre and 1 point on a share nine times in ten, but another choice of orbitals often changes a share by 10 to 60% of itself, and typically moves a centre by 0.1 eV, or by 0.3 for an early metal's d and 0.7 for a metal's p."}, "notes": ["Our DFT code projects the states on free atoms' orbitals, made orthogonal by Löwdin's method, and our own script averages over energy, so counts and shares are approximate.", "A shell's centre is the mean energy of the middle 80% of its filled states, over all its element's atoms, and its marks are the means around their 10% and 90% points. Its count includes its share of the bonds, so a formally empty shell has one too.", "Energies are from the Fermi level, and states are counted down to −12 eV, or −17 for Sb 5s, Sb 5p, As 4s and As 4p. A shell may have gaps between its marks, so its centre is a mean and needn't be a level. Weight in a distant band can pull a mark far out, and the centre too.", "Densities of states are of both spins, and are converged to about 5%, except beside narrow peaks and in dips. Those at the Fermi level are averaged over about 0.1 eV, so beside a steep edge they take in its tail.", "The rest of the states lies in shells that aren't named, such as most elements' outer s, or in no orbital, as between the atoms. Most metals' empty p shells aren't projected on, so their neighbours' counts and shares take in part of that weight.", "These states are calculated without spin–orbit coupling, which would split Sb 5p."], "values": {"filled_shells": {"Pd 4d": {"electrons_per_atom": 9.3, "centre_eV": -3.39, "lower_mark_eV": -5.4, "upper_mark_eV": -1.9}, "Sb 5s": {"electrons_per_atom": 1.6, "centre_eV": -10.36, "lower_mark_eV": -12.1, "upper_mark_eV": -2.6}, "Sb 5p": {"electrons_per_atom": 3.3, "centre_eV": -4.73, "lower_mark_eV": -6.8, "upper_mark_eV": -1.0}, "As 4s": {"electrons_per_atom": 1.7, "centre_eV": -11.93, "lower_mark_eV": -13.3, "upper_mark_eV": -3.6}, "As 4p": {"electrons_per_atom": 3.5, "centre_eV": -4.88, "lower_mark_eV": -6.8, "upper_mark_eV": -0.9}}, "states_at_the_fermi_level_per_eV_per_atom": 0.63, "mean_states_per_eV_per_atom_in_ranges_from_the_fermi_level": {"−1.5 to 0 eV": 0.35, "−0.3 to 0 eV": 0.47, "0 to 0.3 eV": 0.57, "0 to 1.5 eV": 0.42}, "shares_at_the_fermi_level_percent": {"Pd 4d": 47, "Sb 5p": 21, "As 4p": 13, "Sb 5s": 6, "As 4s": 3, "the rest": 10}, "states_at_the_fermi_level_per_eV_per_atom_of_its_element": {"Pd 4d": 0.44, "Sb 5s": 0.18, "Sb 5p": 0.6, "As 4s": 0.14, "As 4p": 0.73}}, "structure": {"cell": {"a": 7.297, "c": 3.256}, "sites": [["Pd", "3f", 0.2767, 0, 0], ["Pd", "3g", 0.6262, 0, 0.5], ["Sb", "2c", "1/3", "2/3", 0], ["As", "1b", 0, 0, 0.5]], "relaxed_in": "r²SCAN", "starting_structure": "a calculated one from the Alexandria database"}, "ground_state": {"method": "r²SCAN", "program": "our DFT code", "energy_above_hull_meV_per_atom": 46, "magnetic_order": "none"}, "notes_on_the_results": {"notes": ["Within 1.5 eV of the Fermi level the density of states, per eV and atom and averaged over about 0.1 eV, is highest (0.74) at the lower end of that range. Within 1.5 eV of the Fermi level it is lowest (0.17) at −0.70 eV."]}, "run_times": {"this_property": ["Our DFT code, r²SCAN single point with density of states (9 atoms, 396 k-points, 2,420-point k-mesh for the density of states): 22 s on 16 vCPUs (AMD EPYC)."]}}